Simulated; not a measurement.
{"formula": "Y2PdAgGa4", "space_group": "Amm2", "property": "electric field gradients and quadrupole couplings", "method": {"name": "r²SCAN", "program": "our DFT code", "known_error": "In our tests on 74 crystals, 83 quadrupole couplings of various elements lay typically 10% from the measured ones, and within 25% four times in five, though small ones can be far off."}, "notes": ["The gradients are for atoms at rest. Vzz is the tensor's principal value of largest size. A coupling is the size of eQVzz/h, for the isotope's tabulated quadrupole moment Q (Stone, IAEA, INDC(NDS)-0833, 2021). A site's number counts its element's sites in the structure's order.", "The gradient at Pd is what is left of large parts that cancel. In our repeats of gradients over 0.3 × 10²¹ V/m² that passed our other checks, our DFT code's and VASP's sizes differed by over a quarter at 3 of 36 sites of Pd and 12 of 55 of Pt."], "caution": "Some of these results are doubtful; see the notes after them.", "values": {"sites": {"Y1": {"Vzz_1e21_V_per_m2": 2.92, "asymmetry": 0.31}, "Y2": {"Vzz_1e21_V_per_m2": -0.3, "asymmetry": 0.4}, "Pd": {"Vzz_1e21_V_per_m2": -3.54, "asymmetry": 0.62, "isotope": "105Pd", "quadrupole_coupling_size_MHz": 56.4, "highest_NQR_line_MHz": 15.9}, "Ag": {"Vzz_1e21_V_per_m2": 1.98, "asymmetry": 0.02}, "Ga1": {"Vzz_1e21_V_per_m2": 4.35, "asymmetry": 0.0, "Vzz_axis": "at 73° to its shortest bond (to Ga)", "isotope": "69Ga", "quadrupole_coupling_size_MHz": 18.0, "highest_NQR_line_MHz": 9.0}, "Ga2": {"Vzz_1e21_V_per_m2": 1.77, "asymmetry": 0.63, "Vzz_axis": "along c", "isotope": "69Ga", "quadrupole_coupling_size_MHz": 7.31, "highest_NQR_line_MHz": 3.89}}}, "structure": {"cell": {"a": 6.561, "b": 4.476, "c": 10.208}, "sites": [["Y", "2a", 0, 0, 0], ["Y", "2b", 0.5, 0, 0.1826], ["Pd", "2a", 0, 0, 0.2911], ["Ag", "2b", 0.5, 0, 0.889], ["Ga", "4c", 0.193, 0, 0.7123], ["Ga", "4c", 0.2999, 0, 0.4677]], "relaxed_in": "r²SCAN", "starting_structure": "a calculated one from the Open Quantum Materials Database"}, "ground_state": {"method": "r²SCAN", "program": "our DFT code", "energy_above_hull_meV_per_atom": 31, "magnetic_order": "none"}, "notes_on_the_results": {"notes": ["By Löwdin's projections, Ga1's p orbital along the axis of Vzz holds 0.74 electrons, and the two across it 0.83 each on average; Ga2's p orbital along the axis of Vzz holds 0.76 electrons, and the two across it 0.84 each on average. These counts move charge from anions to cations, so they compare only between sites with like neighbours, and to about 0.03 electron. In our tests an imbalance of under 0.2 electron followed the gradient poorly.", "At Y1, Y2, Pd and Ag, a coarser mesh of k-points may change the gradient by up to a quarter, or by 0.04 × 10²¹ V/m² where it is small."]}, "run_times": {"this_property": ["Our DFT code, r²SCAN single point with electric field gradients, 2 runs (8 atoms): 19 s (1,350 k-points) and 32 s (2,560 k-points) on 16 vCPUs (AMD EPYC).", "Our DFT code, r²SCAN single point (8 atoms, 600 k-points): 41 s on 4 vCPUs (AMD EPYC).", "Together these used 16 vCPU-minutes."]}}